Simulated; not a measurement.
{"formula": "Na2Mg2FeH8", "space_group": "Pbam", "property": "elastic stiffness", "method": {"name": "r²SCAN, from the stresses under strains of about 1% with the atoms relaxed, at 0 K", "program": "dft", "known_error": "In our tests of r²SCAN on semiconductors and insulators without moments, the bulk modulus was typically 6% from the measured one (167 crystals), and the shear modulus 4%, mostly too high (57)."}, "notes": ["The constants are the independent ones, in Voigt's notation, with x along a and y in the plane of a and b.", "The first three moduli are a polycrystal's, as Hill's means of Reuss's and Voigt's bounds, and they give the sound speeds and the Debye temperature. The hydrostatic bulk modulus is a single crystal's, in the limit of zero pressure. The minimum conductivity is Cahill's estimate of what vibrations alone would carry in the same solid fully disordered, at high temperature, and isn't the crystal's.", "An elastically stable crystal can still have unstable vibrations.", "The remaining notes are on the crystal's structure and ground state.", "The gap in r²SCAN is typically 20 to 30% too narrow, by our tests."], "values": {"bulk_modulus_GPa": 45.1, "shear_modulus_GPa": 34.4, "young_modulus_GPa": 82.3, "poisson_ratio": 0.2, "elastically_stable": true, "elastic_constants_GPa": {"C11": 74.4, "C12": 20.5, "C13": 14.7, "C22": 85.3, "C23": 28.6, "C33": 130, "C44": 47.0, "C55": 27.8, "C66": 27.9}, "density_g_per_cm3": 2.08, "hydrostatic_bulk_modulus_GPa": 43.8, "bulk_modulus_bounds_GPa": [43.8, 46.3], "shear_modulus_bounds_GPa": [33.2, 35.6], "universal_anisotropy_index": 0.41, "bulk_over_shear_modulus": 1.31, "young_moduli_along_x_y_z_GPa": [69.0, 74.9, 119], "linear_compressibilities_along_x_y_z_per_TPa": [10.4, 7.6, 4.85], "longitudinal_sound_speed_km_per_s": 6.62, "transverse_sound_speed_km_per_s": 4.07, "mean_sound_speed_km_per_s": 4.49, "debye_temperature_K": 626, "minimum_lattice_thermal_conductivity_W_per_m_K": 1.8}, "structure": {"cell": {"a": 5.243, "b": 10.894, "c": 4.435}, "sites": [["Na", "4g", 0.0007, 0.3598, 0], ["Mg", "4h", 0.0371, 0.129, 0.5], ["Fe", "2a", 0, 0, 0], ["H", "4g", 0.0336, 0.1454, 0], ["H", "4h", 0.1449, 0.7191, 0.5], ["H", "8i", 0.216, 0.9882, 0.2436]], "relaxed_in": "r²SCAN", "starting_structure": "a calculated one from the Materials Cloud three-dimensional crystals database, as copied in the data set Massive Atomic Diversity"}, "ground_state": {"method": "r²SCAN", "program": "dft", "energy_above_hull_meV_per_atom": 0, "magnetic_order": "none"}, "run_times": {"this_property": ["r²SCAN relaxation in a fixed cell for the elastic constants, 7 runs (26 atoms, 80 k-points): from 9 s (1 step) to 17 s (4 steps) on 16 vCPUs (AMD EPYC), summing to 97 s."]}}